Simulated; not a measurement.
{"formula": "MgGeO3", "space_group": "R-3", "property": "Seebeck coefficient against doping and temperature", "of": {"carriers": "holes"}, "method": {"name": "Boltzmann equation at a constant relaxation time, on r²SCAN's bands with spin–orbit coupling", "program": "The DFT code and BoltzTraP2 26.3.1"}, "notes": ["BoltzTraP2 interpolated the bands from 257 k-points that symmetry leaves distinct, and misses further points near the edges by about 2 meV.", "Each mass is that of one parabolic band with as many holes and the same conductivity or Seebeck coefficient.", "The values without an axis are for grains of all orientations side by side.", "While one sign of carrier conducts, the coefficient depends on how the relaxation time changes with energy, and not on its length. The second set of values has scattering in proportion to the density of states, which in doped crystals missed measurements by more, nearly always falling short, and sometimes had the wrong sign.", "Doping only moves the Fermi level in the static crystal's bands, which is crude at 10²¹ per cm³. Phonon drag and polarons are left out, and whether the crystal can be so doped or so heated isn't calculated.", "The remaining notes are on the crystal's structure and ground state.", "The measured crystal that matches it was made under high pressure, and may be only metastable at normal pressure.", "A real form can lie above another if it is made at high pressure or temperature. DFT can also misrank two forms, as r²SCAN puts rutile above anatase, and hcp Co above bcc.", "The gap in r²SCAN is typically 20 to 30% too narrow, by our tests."], "caution": "Some of these results are doubtful; see the notes after them.", "structure": {"cell": {"a": 4.943, "c": 13.749}, "sites": [["Mg", "6c", 0, 0, 0.1415], ["Ge", "6c", 0, 0, 0.3463], ["O", "18f", 0.0175, 0.3759, 0.9227]], "relaxed_in": "r²SCAN", "starting_structure": "a measured one from the Crystallography Open Database"}, "values": {"net_doping_per_cm3": [1e+18, 1e+19, 1e+20, 1e+21], "seebeck_coefficient_microvolt_per_K": {"300 K": [776, 578, 380, 193], "600 K": [869, 671, 473, 278], "900 K": [912, 714, 516, 319]}, "seebeck_coefficient_with_scattering_by_density_of_states_microvolt_per_K": {"300 K": [708, 509, 312, 126], "600 K": [813, 615, 417, 224], "900 K": [875, 677, 479, 284]}, "seebeck_coefficient_by_axis_microvolt_per_K": {"a": {"300 K": [765, 567, 370, 182], "600 K": [860, 662, 464, 269], "900 K": [909, 710, 512, 315]}, "c": {"300 K": [811, 613, 415, 227], "600 K": [891, 692, 494, 297], "900 K": [921, 722, 524, 326]}}, "conductivity_over_relaxation_time_1e18_per_ohm_m_s": {"300 K": [0.0083, 0.083, 0.82, 7.3], "600 K": [0.0051, 0.051, 0.51, 4.8], "900 K": [0.0038, 0.038, 0.38, 3.7]}, "conductivity_over_relaxation_time_by_axis_1e18_per_ohm_m_s": {"a": {"300 K": [0.0095, 0.095, 0.94, 8.1], "600 K": [0.0054, 0.054, 0.53, 5.0], "900 K": [0.0039, 0.039, 0.39, 3.8]}, "c": {"300 K": [0.0058, 0.058, 0.57, 5.6], "600 K": [0.0045, 0.045, 0.45, 4.4], "900 K": [0.0037, 0.037, 0.36, 3.6]}}, "fermi_level_below_the_valence_band_top_eV": {"300 K": [-0.18, -0.12, -0.06, 0.01], "600 K": [-0.42, -0.3, -0.18, -0.06], "900 K": [-0.68, -0.5, -0.32, -0.14]}, "conductivity_mass_in_electron_masses": {"300 K": [3.4, 3.4, 3.5, 3.9], "600 K": [5.5, 5.5, 5.6, 5.8], "900 K": [7.3, 7.3, 7.4, 7.6]}, "seebeck_mass_in_electron_masses": {"300 K": [8.9, 8.9, 8.9, 9.1], "600 K": [9.2, 9.2, 9.2, 9.2], "900 K": [8.5, 8.6, 8.6, 8.5]}, "highest_power_factor_over_relaxation_time_1e10_W_per_m_K2_s": {"300 K": 27, "600 K": 37, "900 K": 38}, "doping_at_that_power_factor_per_cm3": {"300 K": 1e+21, "600 K": 1e+21, "900 K": 1e+21}, "seebeck_coefficient_at_that_power_factor_microvolt_per_K": {"300 K": 193, "600 K": 278, "900 K": 319}, "gap_of_these_bands_eV": 4.86}, "ground_state": {"method": "r²SCAN", "program": "dft", "energy_above_hull_meV_per_atom": 9, "magnetic_order": "none"}, "notes_on_the_results": {"notes": ["The bands have a gap of 4.86 eV, against a gap of 4.86 eV without spin–orbit coupling.", "Within 0.3 eV of their top, the valence bands have maxima at a point near k = (0.15, 0.15, 0.03) (6 valleys), at a point near k = (0.2, −0.15, 0.03) (6 valleys, 0.10 eV lower) and at Γ (one valley, 0.18 eV lower). Here k is in the reciprocal axes of the conventional cell. Valleys with a barrier of under 15 meV between them count as one.", "The highest power factor is sought among the dopings of 10¹⁷ to 10²¹ per cm³ that give the coefficient the carriers' own sign, and leave the Fermi level within 0.5 eV of the gap. At 300, 600 and 900 K it is still rising at one of those limits.", "The remaining notes are on the crystal's structure and ground state.", "The crystal lies 9 meV per atom above another structure of this formula, a measured one (COD 9000963) in space group C2/c."], "on_the_method": {"known_error": "In our only tests with gaps over 1 eV in r²SCAN, on three oxides and TiCoSb, whose gaps reach 2.2 eV, it fell short of all 14 measured coefficients, typically by a third."}}, "run_times": {"this_property": ["r²SCAN+SOC single point with band energies, 3 runs (10 atoms, 100 k-points): from 7 s (bands at 27 k-points) to 13 s (bands at 192 k-points) on 16 vCPUs (AMD EPYC), summing to 31 s.", "BoltzTraP2, band interpolation and Boltzmann transport (10 atoms, 10 bands, 257 irreducible k-points): 11 s on 4 vCPUs (AMD EPYC).", "BoltzTraP2, band interpolation and search for valleys (10 atoms, 10 bands, 257 irreducible k-points): 5 s on 4 vCPUs (AMD EPYC).", "Together these used 9.3 vCPU-minutes."]}}